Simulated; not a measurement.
{"series": "interstitial O in a stack of SiO₂ on strained Si₀.₅Ge₀.₅(001), by its depth at interface 2, strained Si₀.₅Ge₀.₅(001) under SiO₂", "what_changes": "its depth, and with it the local bonds and strain, and the potential of any built-in field, which in a glass is an accident of this small cell", "about": "These values are gathered from the members' own records, and the series may have further members that aren't given here. A pair of members is compared in the methods that have both. The methods disagree on it if two put it in opposite orders, each by more than any stated margin, and it's otherwise too close to tell if one is within that margin. Signs are counted likewise. A percentage is null where the mean size is within the margin. Agreement between methods doesn't show that they're right.", "quantities": [{"quantity": "the formation energy of charge −1, in eV, with atoms exchanged with their elements and the Fermi level at the valence edge of Si₀.₅Ge₀.₅", "methods_and_checks": ["Plane-wave PAW DFT, with waves that fade out about a cutoff of 510 eV and end at 561, the one k-point (¼, ¼, ¼) and 0.01 eV of Gaussian smearing. The meta-GGA r²SCAN and the screened hybrid HSE06 each relaxed all the atoms, at a fixed lattice. Each cell is a periodic stack of 200 to 350 atoms or so, and a charge's images are corrected for in a model of layered dielectrics. Each charge has the lowest form that a search found near that site with the charge kept at the defect. Where a level lies outside the stack's gap, one of its charges is only metastable, and may lie several eV over a form that gives its carrier to the bands. A layer's band edges are calculated apart, in the same functional on a k-mesh, and lined up by the potential at its inner atoms. They are the bulk material's, and lack a thin layer's confinement, though a monolayer's are those of the lone sheet. A crystal's have r²SCAN's shift from spin–orbit coupling, which nothing else has, and a glass's lie in the tails of its bands. Against 10 measured levels of dangling bonds at Si and SiC under SiO₂, HSE06 was 0.58 eV off on average (28% of the gap). That failed our check, as it did no better between like cases than predicting no change. On Si its +1/0 levels were on average 0.31 eV too low (28%), and its 0/−1 levels 0.13 eV too high (12%). On SiC those of a C adatom over a second-layer C, which may not be the measured centre, were 2.01 eV too high (62%). Against 46 measured levels of main-group defects in bulk crystals, placed in the middle of such stacks' channels, HSE06 gave a value for 43, and was 0.13 eV off on average (7% of the gap). That missed our marks, but beat predicting no change between like cases. Against 24 measured levels of transition metals placed likewise, HSE06 was 0.18 eV off on average (13% of the gap). That passed our check. Against 9 measured levels in insulators, which are less surely assigned, HSE06 gave a value for 7, and was 0.54 eV off on average (8% of the insulator's calculated gap), mostly too low. That missed our marks, but beat predicting no change between like cases. Against 36 measured valence offsets at insulators, HSE06 was 0.73 eV off on average (36% of their size), mostly too low. That missed our marks, but beat predicting no change between like cases. HSE06's isotropic hyperfine couplings were a median of 22% from 9 measured ones. That missed our marks, but beat predicting no change between like cases. On SiO₂ on strained Si₀.₅Ge₀.₅(001): The disorder of so small a cell leaves a built-in field of about 0.5 V/nm in the film, in HSE06, which shifts its levels with depth."], "members": [{"member": "5.1 Å into the amorphous SiO₂ from interface 2, strained Si₀.₅Ge₀.₅(001) under SiO₂ (started beside O182)", "HSE06": 1.11, "HISS": 1.21}, {"member": "0.8 Å into the amorphous SiO₂ from interface 2, strained Si₀.₅Ge₀.₅(001) under SiO₂ (started beside O160)", "note": "In HSE06's charge 0 the added atom has displaced one of the stack's own, which leaves O160 as the interstitial. In HSE06's charge −1 and −2 the added atom has pushed one of the stack's own over 2 Å away. The place given is the added atom's, and the trap may lie several Å from it. A cell of twice the area moves HSE06's energy of charge 0 by +0.15 eV, so the values aren't converged to better than that."}, {"member": "0.7 Å into the amorphous SiO₂ from interface 2, strained Si₀.₅Ge₀.₅(001) under SiO₂ (started beside Si3)", "note": "In HSE06's charge −1 and −2 the defect's rebonding has left Ge11 short of a bond, about 5 Å away and 1.9 Å into the Si₀.₅Ge₀.₅ from interface 2, strained Si₀.₅Ge₀.₅(001) under SiO₂. In HSE06's charge −1 the defect's rebonding has left Ge13 short of a bond, about 4 Å away and 1.9 Å into the Si₀.₅Ge₀.₅ from interface 2, strained Si₀.₅Ge₀.₅(001) under SiO₂. A carrier on such an atom counts as staying at the defect, but the place given and the model of the images don't follow it there. A cell of twice the area moves HSE06's energy of charge 0 by +0.16 eV, so the values aren't converged to better than that.", "HSE06": -1.53, "r²SCAN": -2.11}, {"member": "0.7 Å into the amorphous SiO₂ from interface 2, strained Si₀.₅Ge₀.₅(001) under SiO₂ (started beside O205)", "note": "In HSE06's charge −1 and −2 the defect's rebonding has left Ge11 short of a bond, about 5 Å away and 1.9 Å into the Si₀.₅Ge₀.₅ from interface 2, strained Si₀.₅Ge₀.₅(001) under SiO₂. In HSE06's charge −1 the defect's rebonding has left Ge13 short of a bond, about 4 Å away and 1.9 Å into the Si₀.₅Ge₀.₅ from interface 2, strained Si₀.₅Ge₀.₅(001) under SiO₂. A carrier on such an atom counts as staying at the defect, but the place given and the model of the images don't follow it there. ", "HSE06": -1.53, "r²SCAN": -2.11}]}, {"quantity": "the level 0/−1, in eV over the valence edge of Si₀.₅Ge₀.₅", "methods_and_checks": ["Plane-wave PAW DFT, with waves that fade out about a cutoff of 510 eV and end at 561, the one k-point (¼, ¼, ¼) and 0.01 eV of Gaussian smearing. The meta-GGA r²SCAN and the screened hybrid HSE06 each relaxed all the atoms, at a fixed lattice. Each cell is a periodic stack of 200 to 350 atoms or so, and a charge's images are corrected for in a model of layered dielectrics. Each charge has the lowest form that a search found near that site with the charge kept at the defect. Where a level lies outside the stack's gap, one of its charges is only metastable, and may lie several eV over a form that gives its carrier to the bands. A layer's band edges are calculated apart, in the same functional on a k-mesh, and lined up by the potential at its inner atoms. They are the bulk material's, and lack a thin layer's confinement, though a monolayer's are those of the lone sheet. A crystal's have r²SCAN's shift from spin–orbit coupling, which nothing else has, and a glass's lie in the tails of its bands. Against 10 measured levels of dangling bonds at Si and SiC under SiO₂, HSE06 was 0.58 eV off on average (28% of the gap). That failed our check, as it did no better between like cases than predicting no change. On Si its +1/0 levels were on average 0.31 eV too low (28%), and its 0/−1 levels 0.13 eV too high (12%). On SiC those of a C adatom over a second-layer C, which may not be the measured centre, were 2.01 eV too high (62%). Against 46 measured levels of main-group defects in bulk crystals, placed in the middle of such stacks' channels, HSE06 gave a value for 43, and was 0.13 eV off on average (7% of the gap). That missed our marks, but beat predicting no change between like cases. Against 24 measured levels of transition metals placed likewise, HSE06 was 0.18 eV off on average (13% of the gap). That passed our check. Against 9 measured levels in insulators, which are less surely assigned, HSE06 gave a value for 7, and was 0.54 eV off on average (8% of the insulator's calculated gap), mostly too low. That missed our marks, but beat predicting no change between like cases. Against 36 measured valence offsets at insulators, HSE06 was 0.73 eV off on average (36% of their size), mostly too low. That missed our marks, but beat predicting no change between like cases. HSE06's isotropic hyperfine couplings were a median of 22% from 9 measured ones. That missed our marks, but beat predicting no change between like cases. On SiO₂ on strained Si₀.₅Ge₀.₅(001): The disorder of so small a cell leaves a built-in field of about 0.5 V/nm in the film, in HSE06, which shifts its levels with depth."], "members": [{"member": "in charge 0, 3.7 Å into the amorphous SiO₂ from interface 2, strained Si₀.₅Ge₀.₅(001) under SiO₂; in charge −1, 5.1 Å into the amorphous SiO₂ from interface 2, strained Si₀.₅Ge₀.₅(001) under SiO₂ (started beside O182)", "HSE06": -0.4, "HISS": -0.24, "TASK": -1.15, "r²SCAN": -0.83}, {"member": "in charge 0, 0.8 Å into the Si₀.₅Ge₀.₅ from interface 2, strained Si₀.₅Ge₀.₅(001) under SiO₂; in charge −1, 0.8 Å into the amorphous SiO₂ from interface 2, strained Si₀.₅Ge₀.₅(001) under SiO₂ (started beside O160)", "note": "In HSE06 these two charges are never the lowest together. In HSE06's charge 0 the added atom has displaced one of the stack's own, which leaves O160 as the interstitial. In HSE06's charge −1 and −2 the added atom has pushed one of the stack's own over 2 Å away. The place given is the added atom's, and the trap may lie several Å from it. A cell of twice the area moves HSE06's energy of charge 0 by +0.15 eV, so the values aren't converged to better than that."}, {"member": "in charge 0, 0.8 Å into the Si₀.₅Ge₀.₅ from interface 2, strained Si₀.₅Ge₀.₅(001) under SiO₂; in charge −1, 0.7 Å into the amorphous SiO₂ from interface 2, strained Si₀.₅Ge₀.₅(001) under SiO₂ (started beside Si3)", "note": "In HSE06 these two charges are never the lowest together. In HSE06's charge −1 and −2 the defect's rebonding has left Ge11 short of a bond, about 5 Å away and 1.9 Å into the Si₀.₅Ge₀.₅ from interface 2, strained Si₀.₅Ge₀.₅(001) under SiO₂. In HSE06's charge −1 the defect's rebonding has left Ge13 short of a bond, about 4 Å away and 1.9 Å into the Si₀.₅Ge₀.₅ from interface 2, strained Si₀.₅Ge₀.₅(001) under SiO₂. A carrier on such an atom counts as staying at the defect, but the place given and the model of the images don't follow it there. A cell of twice the area moves HSE06's energy of charge 0 by +0.16 eV, so the values aren't converged to better than that.", "HSE06": 2.55, "HISS": 3.04, "TASK": 2.52, "r²SCAN": 2.17}, {"member": "in charge 0, 0.9 Å into the Si₀.₅Ge₀.₅ from interface 2, strained Si₀.₅Ge₀.₅(001) under SiO₂; in charge −1, 0.7 Å into the amorphous SiO₂ from interface 2, strained Si₀.₅Ge₀.₅(001) under SiO₂ (started beside O205)", "note": "In HSE06 these two charges are never the lowest together. In HSE06's charge −1 and −2 the defect's rebonding has left Ge11 short of a bond, about 5 Å away and 1.9 Å into the Si₀.₅Ge₀.₅ from interface 2, strained Si₀.₅Ge₀.₅(001) under SiO₂. In HSE06's charge −1 the defect's rebonding has left Ge13 short of a bond, about 4 Å away and 1.9 Å into the Si₀.₅Ge₀.₅ from interface 2, strained Si₀.₅Ge₀.₅(001) under SiO₂. A carrier on such an atom counts as staying at the defect, but the place given and the model of the images don't follow it there. "}]}, {"quantity": "the level −1/−2, in eV over the valence edge of Si₀.₅Ge₀.₅", "methods_and_checks": ["Plane-wave PAW DFT, with waves that fade out about a cutoff of 510 eV and end at 561, the one k-point (¼, ¼, ¼) and 0.01 eV of Gaussian smearing. The meta-GGA r²SCAN and the screened hybrid HSE06 each relaxed all the atoms, at a fixed lattice. Each cell is a periodic stack of 200 to 350 atoms or so, and a charge's images are corrected for in a model of layered dielectrics. Each charge has the lowest form that a search found near that site with the charge kept at the defect. Where a level lies outside the stack's gap, one of its charges is only metastable, and may lie several eV over a form that gives its carrier to the bands. A layer's band edges are calculated apart, in the same functional on a k-mesh, and lined up by the potential at its inner atoms. They are the bulk material's, and lack a thin layer's confinement, though a monolayer's are those of the lone sheet. A crystal's have r²SCAN's shift from spin–orbit coupling, which nothing else has, and a glass's lie in the tails of its bands. Against 10 measured levels of dangling bonds at Si and SiC under SiO₂, HSE06 was 0.58 eV off on average (28% of the gap). That failed our check, as it did no better between like cases than predicting no change. On Si its +1/0 levels were on average 0.31 eV too low (28%), and its 0/−1 levels 0.13 eV too high (12%). On SiC those of a C adatom over a second-layer C, which may not be the measured centre, were 2.01 eV too high (62%). Against 46 measured levels of main-group defects in bulk crystals, placed in the middle of such stacks' channels, HSE06 gave a value for 43, and was 0.13 eV off on average (7% of the gap). That missed our marks, but beat predicting no change between like cases. Against 24 measured levels of transition metals placed likewise, HSE06 was 0.18 eV off on average (13% of the gap). That passed our check. Against 9 measured levels in insulators, which are less surely assigned, HSE06 gave a value for 7, and was 0.54 eV off on average (8% of the insulator's calculated gap), mostly too low. That missed our marks, but beat predicting no change between like cases. Against 36 measured valence offsets at insulators, HSE06 was 0.73 eV off on average (36% of their size), mostly too low. That missed our marks, but beat predicting no change between like cases. HSE06's isotropic hyperfine couplings were a median of 22% from 9 measured ones. That missed our marks, but beat predicting no change between like cases. On SiO₂ on strained Si₀.₅Ge₀.₅(001): The disorder of so small a cell leaves a built-in field of about 0.5 V/nm in the film, in HSE06, which shifts its levels with depth."], "members": [{"member": "in charge −1, 5.1 Å into the amorphous SiO₂ from interface 2, strained Si₀.₅Ge₀.₅(001) under SiO₂; in charge −2, 3.5 Å into the amorphous SiO₂ from interface 2, strained Si₀.₅Ge₀.₅(001) under SiO₂ (started beside O182)", "HSE06": -0.25, "HISS": 0.05, "TASK": -0.65, "r²SCAN": -0.56}, {"member": "in charge −1, 0.8 Å into the amorphous SiO₂ from interface 2, strained Si₀.₅Ge₀.₅(001) under SiO₂; in charge −2, 0.9 Å into the amorphous SiO₂ from interface 2, strained Si₀.₅Ge₀.₅(001) under SiO₂ (started beside O160)", "note": "In HSE06 these two charges are never the lowest together. In HSE06's charge 0 the added atom has displaced one of the stack's own, which leaves O160 as the interstitial. In HSE06's charge −1 and −2 the added atom has pushed one of the stack's own over 2 Å away. The place given is the added atom's, and the trap may lie several Å from it. A cell of twice the area moves HSE06's energy of charge 0 by +0.15 eV, so the values aren't converged to better than that.", "r²SCAN": 0.5}, {"member": "in charge −1, 0.7 Å into the amorphous SiO₂ from interface 2, strained Si₀.₅Ge₀.₅(001) under SiO₂; in charge −2, 0.6 Å into the amorphous SiO₂ from interface 2, strained Si₀.₅Ge₀.₅(001) under SiO₂ (started beside Si3)", "note": "In HSE06 these two charges are never the lowest together. In HSE06's charge −1 and −2 the defect's rebonding has left Ge11 short of a bond, about 5 Å away and 1.9 Å into the Si₀.₅Ge₀.₅ from interface 2, strained Si₀.₅Ge₀.₅(001) under SiO₂. In HSE06's charge −1 the defect's rebonding has left Ge13 short of a bond, about 4 Å away and 1.9 Å into the Si₀.₅Ge₀.₅ from interface 2, strained Si₀.₅Ge₀.₅(001) under SiO₂. A carrier on such an atom counts as staying at the defect, but the place given and the model of the images don't follow it there. A cell of twice the area moves HSE06's energy of charge 0 by +0.16 eV, so the values aren't converged to better than that."}, {"member": "in charge −1, 0.7 Å into the amorphous SiO₂ from interface 2, strained Si₀.₅Ge₀.₅(001) under SiO₂; in charge −2, 0.6 Å into the amorphous SiO₂ from interface 2, strained Si₀.₅Ge₀.₅(001) under SiO₂ (started beside O205)", "note": "In HSE06 these two charges are never the lowest together. In HSE06's charge −1 and −2 the defect's rebonding has left Ge11 short of a bond, about 5 Å away and 1.9 Å into the Si₀.₅Ge₀.₅ from interface 2, strained Si₀.₅Ge₀.₅(001) under SiO₂. In HSE06's charge −1 the defect's rebonding has left Ge13 short of a bond, about 4 Å away and 1.9 Å into the Si₀.₅Ge₀.₅ from interface 2, strained Si₀.₅Ge₀.₅(001) under SiO₂. A carrier on such an atom counts as staying at the defect, but the place given and the model of the images don't follow it there. "}]}, {"quantity": "the formation energy of charge 0, in eV, with atoms exchanged with their elements", "methods_and_checks": ["Plane-wave PAW DFT, with waves that fade out about a cutoff of 510 eV and end at 561, the one k-point (¼, ¼, ¼) and 0.01 eV of Gaussian smearing. The meta-GGA r²SCAN and the screened hybrid HSE06 each relaxed all the atoms, at a fixed lattice. Each cell is a periodic stack of 200 to 350 atoms or so, and a charge's images are corrected for in a model of layered dielectrics. Each charge has the lowest form that a search found near that site with the charge kept at the defect. Where a level lies outside the stack's gap, one of its charges is only metastable, and may lie several eV over a form that gives its carrier to the bands. A layer's band edges are calculated apart, in the same functional on a k-mesh, and lined up by the potential at its inner atoms. They are the bulk material's, and lack a thin layer's confinement, though a monolayer's are those of the lone sheet. A crystal's have r²SCAN's shift from spin–orbit coupling, which nothing else has, and a glass's lie in the tails of its bands. Against 10 measured levels of dangling bonds at Si and SiC under SiO₂, HSE06 was 0.58 eV off on average (28% of the gap). That failed our check, as it did no better between like cases than predicting no change. On Si its +1/0 levels were on average 0.31 eV too low (28%), and its 0/−1 levels 0.13 eV too high (12%). On SiC those of a C adatom over a second-layer C, which may not be the measured centre, were 2.01 eV too high (62%). Against 46 measured levels of main-group defects in bulk crystals, placed in the middle of such stacks' channels, HSE06 gave a value for 43, and was 0.13 eV off on average (7% of the gap). That missed our marks, but beat predicting no change between like cases. Against 24 measured levels of transition metals placed likewise, HSE06 was 0.18 eV off on average (13% of the gap). That passed our check. Against 9 measured levels in insulators, which are less surely assigned, HSE06 gave a value for 7, and was 0.54 eV off on average (8% of the insulator's calculated gap), mostly too low. That missed our marks, but beat predicting no change between like cases. Against 36 measured valence offsets at insulators, HSE06 was 0.73 eV off on average (36% of their size), mostly too low. That missed our marks, but beat predicting no change between like cases. HSE06's isotropic hyperfine couplings were a median of 22% from 9 measured ones. That missed our marks, but beat predicting no change between like cases. On SiO₂ on strained Si₀.₅Ge₀.₅(001): The disorder of so small a cell leaves a built-in field of about 0.5 V/nm in the film, in HSE06, which shifts its levels with depth."], "members": [{"member": "3.7 Å into the amorphous SiO₂ from interface 2, strained Si₀.₅Ge₀.₅(001) under SiO₂ (started beside O182)", "HISS": 1.45, "r²SCAN": 1.45}, {"member": "0.8 Å into the Si₀.₅Ge₀.₅ from interface 2, strained Si₀.₅Ge₀.₅(001) under SiO₂ (started beside O160)", "note": "In HSE06's charge 0 the added atom has displaced one of the stack's own, which leaves O160 as the interstitial. In HSE06's charge −1 and −2 the added atom has pushed one of the stack's own over 2 Å away. The place given is the added atom's, and the trap may lie several Å from it. A cell of twice the area moves HSE06's energy of charge 0 by +0.15 eV, so the values aren't converged to better than that.", "HSE06": -4.08, "HISS": -4.38, "r²SCAN": -4.28}, {"member": "0.8 Å into the Si₀.₅Ge₀.₅ from interface 2, strained Si₀.₅Ge₀.₅(001) under SiO₂ (started beside Si3)", "note": "In HSE06's charge −1 and −2 the defect's rebonding has left Ge11 short of a bond, about 5 Å away and 1.9 Å into the Si₀.₅Ge₀.₅ from interface 2, strained Si₀.₅Ge₀.₅(001) under SiO₂. In HSE06's charge −1 the defect's rebonding has left Ge13 short of a bond, about 4 Å away and 1.9 Å into the Si₀.₅Ge₀.₅ from interface 2, strained Si₀.₅Ge₀.₅(001) under SiO₂. A carrier on such an atom counts as staying at the defect, but the place given and the model of the images don't follow it there. A cell of twice the area moves HSE06's energy of charge 0 by +0.16 eV, so the values aren't converged to better than that.", "HSE06": -4.08, "HISS": -4.38, "r²SCAN": -4.28}, {"member": "0.9 Å into the Si₀.₅Ge₀.₅ from interface 2, strained Si₀.₅Ge₀.₅(001) under SiO₂ (started beside O205)", "note": "In HSE06's charge −1 and −2 the defect's rebonding has left Ge11 short of a bond, about 5 Å away and 1.9 Å into the Si₀.₅Ge₀.₅ from interface 2, strained Si₀.₅Ge₀.₅(001) under SiO₂. In HSE06's charge −1 the defect's rebonding has left Ge13 short of a bond, about 4 Å away and 1.9 Å into the Si₀.₅Ge₀.₅ from interface 2, strained Si₀.₅Ge₀.₅(001) under SiO₂. A carrier on such an atom counts as staying at the defect, but the place given and the model of the images don't follow it there. "}, {"member": "0.9 Å into the Si₀.₅Ge₀.₅ from interface 2, strained Si₀.₅Ge₀.₅(001) under SiO₂ (started beside O189)", "note": "In HSE06's charge 0 the added atom has displaced one of the stack's own, which leaves O154 as the interstitial. ", "HSE06": -3.68, "HISS": -3.98, "r²SCAN": -3.88}, {"member": "1.0 Å into the Si₀.₅Ge₀.₅ from interface 2, strained Si₀.₅Ge₀.₅(001) under SiO₂ (started beside Si19)", "note": "A cell of twice the area moves HSE06's energy of charge 0 by +0.17 eV, so the values aren't converged to better than that.", "HSE06": -3.74, "HISS": -4.05, "r²SCAN": -3.94}, {"member": "7.0 Å into the Si₀.₅Ge₀.₅ from interface 2, strained Si₀.₅Ge₀.₅(001) under SiO₂ (started beside Si51)", "note": "A cell of twice the area moves HSE06's energy of charge 0 by +0.20 eV, so the values aren't converged to better than that.", "HSE06": -2.86, "HISS": -3.1, "r²SCAN": -3.06}]}, {"quantity": "the formation energy of charge −2, in eV, with atoms exchanged with their elements and the Fermi level at the valence edge of Si₀.₅Ge₀.₅", "methods_and_checks": ["Plane-wave PAW DFT, with waves that fade out about a cutoff of 510 eV and end at 561, the one k-point (¼, ¼, ¼) and 0.01 eV of Gaussian smearing. The meta-GGA r²SCAN and the screened hybrid HSE06 each relaxed all the atoms, at a fixed lattice. Each cell is a periodic stack of 200 to 350 atoms or so, and a charge's images are corrected for in a model of layered dielectrics. Each charge has the lowest form that a search found near that site with the charge kept at the defect. Where a level lies outside the stack's gap, one of its charges is only metastable, and may lie several eV over a form that gives its carrier to the bands. A layer's band edges are calculated apart, in the same functional on a k-mesh, and lined up by the potential at its inner atoms. They are the bulk material's, and lack a thin layer's confinement, though a monolayer's are those of the lone sheet. A crystal's have r²SCAN's shift from spin–orbit coupling, which nothing else has, and a glass's lie in the tails of its bands. Against 10 measured levels of dangling bonds at Si and SiC under SiO₂, HSE06 was 0.58 eV off on average (28% of the gap). That failed our check, as it did no better between like cases than predicting no change. On Si its +1/0 levels were on average 0.31 eV too low (28%), and its 0/−1 levels 0.13 eV too high (12%). On SiC those of a C adatom over a second-layer C, which may not be the measured centre, were 2.01 eV too high (62%). Against 46 measured levels of main-group defects in bulk crystals, placed in the middle of such stacks' channels, HSE06 gave a value for 43, and was 0.13 eV off on average (7% of the gap). That missed our marks, but beat predicting no change between like cases. Against 24 measured levels of transition metals placed likewise, HSE06 was 0.18 eV off on average (13% of the gap). That passed our check. Against 9 measured levels in insulators, which are less surely assigned, HSE06 gave a value for 7, and was 0.54 eV off on average (8% of the insulator's calculated gap), mostly too low. That missed our marks, but beat predicting no change between like cases. Against 36 measured valence offsets at insulators, HSE06 was 0.73 eV off on average (36% of their size), mostly too low. That missed our marks, but beat predicting no change between like cases. HSE06's isotropic hyperfine couplings were a median of 22% from 9 measured ones. That missed our marks, but beat predicting no change between like cases. On SiO₂ on strained Si₀.₅Ge₀.₅(001): The disorder of so small a cell leaves a built-in field of about 0.5 V/nm in the film, in HSE06, which shifts its levels with depth."], "members": [{"member": "3.5 Å into the amorphous SiO₂ from interface 2, strained Si₀.₅Ge₀.₅(001) under SiO₂ (started beside O182)", "HISS": 1.26, "r²SCAN": 0.06}, {"member": "3.4 Å into the amorphous SiO₂ from interface 2, strained Si₀.₅Ge₀.₅(001) under SiO₂ (started beside O189)", "note": "In HSE06's charge 0 the added atom has displaced one of the stack's own, which leaves O154 as the interstitial. ", "HISS": 1.33}, {"member": "0.9 Å into the amorphous SiO₂ from interface 2, strained Si₀.₅Ge₀.₅(001) under SiO₂ (started beside O160)", "note": "In HSE06's charge 0 the added atom has displaced one of the stack's own, which leaves O160 as the interstitial. In HSE06's charge −1 and −2 the added atom has pushed one of the stack's own over 2 Å away. The place given is the added atom's, and the trap may lie several Å from it. A cell of twice the area moves HSE06's energy of charge 0 by +0.15 eV, so the values aren't converged to better than that.", "HSE06": -0.3, "HISS": 0.1}, {"member": "0.6 Å into the amorphous SiO₂ from interface 2, strained Si₀.₅Ge₀.₅(001) under SiO₂ (started beside Si3)", "note": "In HSE06's charge −1 and −2 the defect's rebonding has left Ge11 short of a bond, about 5 Å away and 1.9 Å into the Si₀.₅Ge₀.₅ from interface 2, strained Si₀.₅Ge₀.₅(001) under SiO₂. In HSE06's charge −1 the defect's rebonding has left Ge13 short of a bond, about 4 Å away and 1.9 Å into the Si₀.₅Ge₀.₅ from interface 2, strained Si₀.₅Ge₀.₅(001) under SiO₂. A carrier on such an atom counts as staying at the defect, but the place given and the model of the images don't follow it there. A cell of twice the area moves HSE06's energy of charge 0 by +0.16 eV, so the values aren't converged to better than that.", "HSE06": -0.69, "HISS": -0.27, "r²SCAN": -1.49}, {"member": "0.6 Å into the amorphous SiO₂ from interface 2, strained Si₀.₅Ge₀.₅(001) under SiO₂ (started beside O205)", "note": "In HSE06's charge −1 and −2 the defect's rebonding has left Ge11 short of a bond, about 5 Å away and 1.9 Å into the Si₀.₅Ge₀.₅ from interface 2, strained Si₀.₅Ge₀.₅(001) under SiO₂. In HSE06's charge −1 the defect's rebonding has left Ge13 short of a bond, about 4 Å away and 1.9 Å into the Si₀.₅Ge₀.₅ from interface 2, strained Si₀.₅Ge₀.₅(001) under SiO₂. A carrier on such an atom counts as staying at the defect, but the place given and the model of the images don't follow it there. ", "HSE06": -0.69, "HISS": -0.27, "r²SCAN": -1.49}]}, {"quantity": "the level 0/−2, in eV over the valence edge of Si₀.₅Ge₀.₅", "methods_and_checks": ["Plane-wave PAW DFT, with waves that fade out about a cutoff of 510 eV and end at 561, the one k-point (¼, ¼, ¼) and 0.01 eV of Gaussian smearing. The meta-GGA r²SCAN and the screened hybrid HSE06 each relaxed all the atoms, at a fixed lattice. Each cell is a periodic stack of 200 to 350 atoms or so, and a charge's images are corrected for in a model of layered dielectrics. Each charge has the lowest form that a search found near that site with the charge kept at the defect. Where a level lies outside the stack's gap, one of its charges is only metastable, and may lie several eV over a form that gives its carrier to the bands. A layer's band edges are calculated apart, in the same functional on a k-mesh, and lined up by the potential at its inner atoms. They are the bulk material's, and lack a thin layer's confinement, though a monolayer's are those of the lone sheet. A crystal's have r²SCAN's shift from spin–orbit coupling, which nothing else has, and a glass's lie in the tails of its bands. Against 10 measured levels of dangling bonds at Si and SiC under SiO₂, HSE06 was 0.58 eV off on average (28% of the gap). That failed our check, as it did no better between like cases than predicting no change. On Si its +1/0 levels were on average 0.31 eV too low (28%), and its 0/−1 levels 0.13 eV too high (12%). On SiC those of a C adatom over a second-layer C, which may not be the measured centre, were 2.01 eV too high (62%). Against 46 measured levels of main-group defects in bulk crystals, placed in the middle of such stacks' channels, HSE06 gave a value for 43, and was 0.13 eV off on average (7% of the gap). That missed our marks, but beat predicting no change between like cases. Against 24 measured levels of transition metals placed likewise, HSE06 was 0.18 eV off on average (13% of the gap). That passed our check. Against 9 measured levels in insulators, which are less surely assigned, HSE06 gave a value for 7, and was 0.54 eV off on average (8% of the insulator's calculated gap), mostly too low. That missed our marks, but beat predicting no change between like cases. Against 36 measured valence offsets at insulators, HSE06 was 0.73 eV off on average (36% of their size), mostly too low. That missed our marks, but beat predicting no change between like cases. HSE06's isotropic hyperfine couplings were a median of 22% from 9 measured ones. That missed our marks, but beat predicting no change between like cases. On SiO₂ on strained Si₀.₅Ge₀.₅(001): The disorder of so small a cell leaves a built-in field of about 0.5 V/nm in the film, in HSE06, which shifts its levels with depth."], "members": [{"member": "in charge 0, 0.9 Å into the Si₀.₅Ge₀.₅ from interface 2, strained Si₀.₅Ge₀.₅(001) under SiO₂; in charge −2, 3.4 Å into the amorphous SiO₂ from interface 2, strained Si₀.₅Ge₀.₅(001) under SiO₂ (started beside O189)", "note": "In HSE06's charge 0 the added atom has displaced one of the stack's own, which leaves O154 as the interstitial. ", "HSE06": 2.3, "HISS": 2.65, "TASK": 2.19, "r²SCAN": 2.0}, {"member": "in charge 0, 0.8 Å into the Si₀.₅Ge₀.₅ from interface 2, strained Si₀.₅Ge₀.₅(001) under SiO₂; in charge −2, 0.9 Å into the amorphous SiO₂ from interface 2, strained Si₀.₅Ge₀.₅(001) under SiO₂ (started beside O160)", "note": "In HSE06's charge 0 the added atom has displaced one of the stack's own, which leaves O160 as the interstitial. In HSE06's charge −1 and −2 the added atom has pushed one of the stack's own over 2 Å away. The place given is the added atom's, and the trap may lie several Å from it. A cell of twice the area moves HSE06's energy of charge 0 by +0.15 eV, so the values aren't converged to better than that."}, {"member": "in charge 0, 0.8 Å into the Si₀.₅Ge₀.₅ from interface 2, strained Si₀.₅Ge₀.₅(001) under SiO₂; in charge −2, 0.6 Å into the amorphous SiO₂ from interface 2, strained Si₀.₅Ge₀.₅(001) under SiO₂ (started beside Si3)", "note": "In HSE06's charge −1 and −2 the defect's rebonding has left Ge11 short of a bond, about 5 Å away and 1.9 Å into the Si₀.₅Ge₀.₅ from interface 2, strained Si₀.₅Ge₀.₅(001) under SiO₂. In HSE06's charge −1 the defect's rebonding has left Ge13 short of a bond, about 4 Å away and 1.9 Å into the Si₀.₅Ge₀.₅ from interface 2, strained Si₀.₅Ge₀.₅(001) under SiO₂. A carrier on such an atom counts as staying at the defect, but the place given and the model of the images don't follow it there. A cell of twice the area moves HSE06's energy of charge 0 by +0.16 eV, so the values aren't converged to better than that.", "HSE06": 1.69, "HISS": 2.06, "r²SCAN": 1.4}, {"member": "in charge 0, 0.9 Å into the Si₀.₅Ge₀.₅ from interface 2, strained Si₀.₅Ge₀.₅(001) under SiO₂; in charge −2, 0.6 Å into the amorphous SiO₂ from interface 2, strained Si₀.₅Ge₀.₅(001) under SiO₂ (started beside O205)", "note": "In HSE06's charge −1 and −2 the defect's rebonding has left Ge11 short of a bond, about 5 Å away and 1.9 Å into the Si₀.₅Ge₀.₅ from interface 2, strained Si₀.₅Ge₀.₅(001) under SiO₂. In HSE06's charge −1 the defect's rebonding has left Ge13 short of a bond, about 4 Å away and 1.9 Å into the Si₀.₅Ge₀.₅ from interface 2, strained Si₀.₅Ge₀.₅(001) under SiO₂. A carrier on such an atom counts as staying at the defect, but the place given and the model of the images don't follow it there. "}]}]}